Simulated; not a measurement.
{"formula": "Sr2Zn2Al", "space_group": "C2/m", "property": "orbital make-up of the electronic states", "method": {"name": "r²SCAN, with Löwdin's projections of the states", "program": "our DFT code", "known_error": "In our tests on 61 crystals, our DFT code and VASP agreed within 0.05 eV on a centre and 1 point on a share nine times in ten, but another choice of orbitals often changes a share by 10 to 60% of itself, and typically moves a centre by 0.1 eV, or by 0.3 for an early metal's d and 0.7 for a metal's p."}, "notes": ["Our DFT code projects the states on free atoms' orbitals, made orthogonal by Löwdin's method, and our own script averages over energy, so counts and shares are approximate.", "A shell's centre is the mean energy of the middle 80% of its filled states, over all its element's atoms, and its marks are the means around their 10% and 90% points. Its count includes its share of the bonds, so a formally empty shell has one too.", "In our tests against measurement (in arXiv:1505.05245 and arXiv:2007.11150), r²SCAN put the d states of Zn and Cd 1.6 to 3.2 eV too high.", "Energies are from the Fermi level, and states are counted down to −17 eV. A shell may have gaps between its marks, so its centre is a mean and needn't be a level. Weight in a distant band can pull a mark far out, and the centre too.", "Densities of states are of both spins, and are converged to about 5%, except beside narrow peaks and in dips. Those at the Fermi level are averaged over about 0.1 eV, so beside a steep edge they take in its tail.", "The rest of the states lies in shells that aren't named, such as most elements' outer s, or in no orbital, as between the atoms. Most metals' empty p shells aren't projected on, so their neighbours' counts and shares take in part of that weight.", "The empty d shell of Sr is projected on for the shares, and not for the counts.", "The d shell of Sr is wide enough to take in part of the neighbours' states, so its weight at the Fermi level can be too high."], "caution": "The crystal's structure or ground state is in some doubt; see the notes after the results.", "structure": {"cell": {"a": 11.48, "b": 4.665, "c": 11.512, "beta": 118.4}, "sites": [["Sr", "4i", 0.0145, 0, 0.3396], ["Sr", "4i", 0.202, 0, 0.1137], ["Zn", "4i", 0.3495, 0, 0.4408], ["Zn", "4i", 0.4933, 0, 0.8847], ["Al", "4i", 0.274, 0, 0.6474]], "relaxed_in": "r²SCAN", "starting_structure": "a calculated one from the Alexandria database"}, "values": {"filled_shells": {"Zn 3d": {"electrons_per_atom": 10.0, "centre_eV": -7.22, "lower_mark_eV": -7.4, "upper_mark_eV": -7.1}, "Al 3p": {"electrons_per_atom": 3.4, "centre_eV": -1.71, "lower_mark_eV": -4.9, "upper_mark_eV": -0.3}}, "states_at_the_fermi_level_per_eV_per_atom": 0.56, "mean_states_per_eV_per_atom_in_ranges_from_the_fermi_level": {"−1.5 to 0 eV": 0.55, "−0.3 to 0 eV": 0.67, "0 to 0.3 eV": 0.54, "0 to 1.5 eV": 0.57}, "shares_at_the_fermi_level_percent": {"Sr 4d": 48, "Al 3p": 27, "Zn 3d": 1, "the rest": 25}, "states_at_the_fermi_level_per_eV_per_atom_of_its_element": {"Sr 4d": 0.66, "Zn 3d": 0.009, "Al 3p": 0.75}}, "ground_state": {"method": "r²SCAN", "program": "our DFT code", "energy_above_hull_meV_per_atom": 17, "magnetic_order": "ferromagnetic", "kind_of_order_is_decided_in_this_method": false}, "notes_on_the_results": {"notes": ["Within 1.5 eV of the Fermi level the density of states, per eV and atom and averaged over about 0.1 eV, is highest (0.75) at −0.30 eV. Within 1.5 eV of the Fermi level it is lowest (0.39) at −1.40 eV.", "The remaining notes are on the crystal's structure and ground state.", "The crystal lies 17 meV per atom above another structure of this formula, one from Alexandria in space group Immm.", "The magnetic order is undecided, since a rougher run with opposed spins, which are slight within the atomic spheres, ended near or below parallel spins and wasn't followed up. DFT often gives a metal weak moments that the real one lacks, so this one's may not be real."]}, "run_times": {"this_property": ["Our DFT code, r²SCAN single point with density of states, 2 runs (10 atoms, 9×9×9 k-mesh, 16×16×16 k-mesh for the density of states, spin-polarised): 4.6 to 5.2 min each on 16 vCPUs (AMD EPYC).", "Of these, the runs added for the analysis of the shells (methods run: r²SCAN) used 83 vCPU-minutes.", "Of these, the runs added for the analysis of the Fermi level (methods run: r²SCAN) used 74 vCPU-minutes.", "A calculation may also rest on runs that weren't added for it."]}}